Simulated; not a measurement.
{"formula": "Hf2ZrCoIr2Al3", "space_group": "Amm2", "property": "magnetic moments under pressure", "method": {"name": "r²SCAN, from cells of slightly less and more volume with the shape and atoms relaxed, at 0 K", "program": "dft", "known_error": "In our tests of r²SCAN on three strongly magnetic metals, the net moment's fall with pressure was within 12% of the measured one in two of them, but three times too small in YFe₂, and in 29 crystals whose d ln m/d ln V was 1 or more, another meta-GGA found no magnetic order in half, and typically differed by a factor of two in the rest."}, "notes": ["The values leave out spin–orbit coupling.", "The remaining notes are on the crystal's structure and ground state.", "r²SCAN puts the magnetic metals Cr, Fe and Co too low in energy beside many of their compounds, so one that has been made can seem unstable, most of all where that element is among its competing phases.", "r²SCAN can give a metal moments that are too large, or that the real one lacks, and can choose the wrong order."], "values": {"log_moment_slope_with_log_volume": 1.27, "hydrostatic_bulk_modulus_GPa": 165}, "structure": {"cell": {"a": 3.285, "b": 12.552, "c": 7.215}, "sites": [["Hf", "4d", 0, 0.1975, 0], ["Zr", "2a", 0, 0, 0.406], ["Co", "2a", 0, 0, 0.8021], ["Ir", "4e", 0.5, 0.1679, 0.3017], ["Al", "2b", 0.5, 0, 0.0566], ["Al", "4e", 0.5, 0.1282, 0.6756]], "relaxed_in": "r²SCAN", "starting_structure": "a calculated one from the Open Quantum Materials Database"}, "ground_state": {"method": "r²SCAN", "program": "dft", "energy_above_hull_meV_per_atom": 37, "magnetic_order": "ferromagnetic"}, "notes_on_the_results": {"notes": ["With 2% less and more volume (steps of 0.02 in ln V), and the shape and atoms relaxed, in the same magnetic order, the pressure changes by +3.39 and −3.19 GPa, which is a bulk modulus of 165 GPa. Each 1% of volume changes a by 0.75%, b by 0.13% and c by 0.12%.", "The integral of the spin density's size, which is 0.14 μB per atom, changes by −2.78% when squeezed and by +2.30% when stretched, so d ln m/d ln V is 1.27. The net moment changes by 0.000 and +0.012 μB per formula unit."]}, "run_times": {"this_property": ["r²SCAN relaxation in a fixed cell, 8 runs (9 atoms, 600 k-points, spin-polarised): from 36 s (2 steps) to 67 s (4 steps) on 16 vCPUs (AMD EPYC), summing to 6.9 min."]}}